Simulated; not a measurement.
{"formula": "Ta2Pd3Se8", "space_group": "Pbam", "property": "point defect", "of": {"defect": "Ti on Ta's site"}, "method": {"name": "HSE06 supercell at one k-point, with the atoms held where r²SCAN left them after a search in PBEsol, and corrected for its size", "program": "VASP 6.6.1, with our DFT code for the band gap and the permittivities, and pydefect 0.10.1 for the correction"}, "notes": ["Charges from +1 to −1 were calculated, in a supercell of 78 atoms whose images lie 10.7 Å apart. There, at one mean-value k-point, away from Γ, VASP relaxed eight defect structures with PBEsol, and then, with r²SCAN, the best at each charge that the defect held. A relaxation stops, often at its first step in the second functional, once it is predicted to gain under 4 meV more in the first or 8 meV in the second, and that gain is counted. One that runs out of steps may have up to 50 meV left. The size correction (after Kumagai and Oba) uses a static permittivity of 11.5 to 17.7 by axis.", "Where Ti has a partly filled d or f shell, its levels are less sure, since its structures and spins come from semilocal functionals, and a hybrid too can misplace such a shell. This method has missed carriers that trap themselves on low-spin Co in its oxides, so it may miss one on Pd here, and a level near a band edge may in truth be deeper.", "Only the nearest neighbours are listed, so longer bonds may be left out."], "caution": "Some of these results are doubtful; see the notes after them.", "values": {"host_band_gap_eV": 1.24, "stable_charges": [0, -1], "transition_levels": [{"charges": "0/-1", "above_valence_band_eV": null, "below_conduction_band_eV": null}]}, "structure": {"cell": {"a": 11.053, "b": 15.456, "c": 3.583}, "sites": [["Pd", "2a", 0, 0, 0], ["Pd", "4g", 0.1406, 0.2782, 0], ["Ta", "4h", 0.2007, 0.8769, 0.5], ["Se", "4g", 0.0322, 0.8434, 0], ["Se", "4g", 0.2223, 0.9996, 0], ["Se", "4h", 0.0679, 0.3759, 0.5], ["Se", "4h", 0.2334, 0.7134, 0.5]], "relaxed_in": "r²SCAN", "starting_structure": "a calculated one from the Materials Project"}, "ground_state": {"method": "r²SCAN", "program": "our DFT code", "energy_above_hull_meV_per_atom": 0, "magnetic_order": "none"}, "notes_on_the_results": {"notes": ["VASP then ran HSE06 on three of the defect's structures and on the perfect cell, with the atoms held. Those are the states that were stable in r²SCAN or might become so, with any other spin that lay lowest in PBEsol but that neither of the two could hold, and the hybrid hasn't tested any other charge. The valence-band top is the perfect cell's highest level, moved by r²SCAN's step from its k-point to the true top, and the gap of 1.2 eV is HSE06's by our DFT code. These values leave out spin–orbit coupling, which narrows the ground state's gap by 0.02 eV.", "A carrier is widely spread in the hybrid. In so small a cell its exchange with itself and the size correction then make its level too deep, so that isn't settled. In our tests such acceptors came out 0.15 to 0.35 eV deeper than measured.", "As the Fermi level rises through the gap, the defect's charge goes from 0 to −1. (0/−1) isn't settled, and came out 0.21 eV above the valence-band top and 1.03 eV below the conduction-band bottom. No positive state was found to be stable in the gap.", "Counting from the valence-band top, the study from r²SCAN's energies, in the same gap, has (0/−1) at 0.11 eV.", "At a charge of −1, it has 6 Se at 2.52 to 2.62 Å and 2 Pd at 2.94 Å, where Ta had 6 Se at 2.55 to 2.64 Å and 2 Pd at 2.93 Å. At a charge of 0, with one unpaired electron and 46% of the atoms' spin on two Pd, four Se and one Ti, it has 6 Se at 2.54 to 2.62 Å and 2 Pd at 2.97 Å, where Ta had 6 Se at 2.55 to 2.64 Å and 2 Pd at 2.93 Å.", "In HSE06 some of the charge is in a band at a charge of +1, so that state is left out.", "At a charge of 0 a carrier has a wide orbital, which in so small a cell gains up to 0.07 eV too much by exchange with itself, so it may be bound that much less.", "These further numbers aren't settled. A state at a charge of +1 isn't counted, since some of the charge is in a band. If it is counted, then by HSE06's own states, at +1, 0 and −1, (+1/0) lies 0.04 eV above the valence-band top. The energy of so spread a hole depends on the cell. At its one k-point, the perfect crystal's highest filled level lies 0.09 eV below the valence-band top, and the hole gains up to 0.07 eV by exchange with itself.", "The remaining notes are on the crystal's structure and ground state.", "At its size, the gap in r²SCAN is typically 20 to 40% too narrow, by our tests, and can be under half the real one."], "on_the_method": {"known_error": "Only two deep acceptors' levels were checked, which were 0.06 and 0.13 eV deeper than measured."}}, "run_times": {"this_property": ["Our DFT code, r²SCAN single point (26 atoms, 20 k-points): 28 s on 4 vCPUs (AMD EPYC).", "Our DFT code, HSE06 single point with band energies (26 atoms, 24 k-points, bands at 5 k-points): 6.0 min on 32 vCPUs (AMD EPYC).", "Our DFT code, HSE06 single point (26 atoms, 24 k-points): 4.1 min on 32 vCPUs (AMD EPYC).", "Our DFT code, r²SCAN single point with band energies (26 atoms, 32 k-points, bands at 4 k-points): 44 s on 4 vCPUs (AMD EPYC).", "Our DFT code, r²SCAN DFPT Γ-point phonons, permittivity and Born charges with their ground state (26 atoms, 40 k-points, 144-point k-mesh for the density and further k-points of its own for the field's response): 18 s on one H100 GPU.", "pydefect, finite-size charge corrections, 10 runs: 2 to 7 s each on 4 vCPUs, summing to 29 s.", "Its runs, timed or not, include those on the perfect crystal, and the semilocal search for the defect's structures."]}}